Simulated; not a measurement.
{"formula": "Sr3Ir4Zn2", "space_group": "C2/m", "property": "plasma frequency and Fermi velocity", "method": {"name": "r²SCAN", "program": "The DFT code and BoltzTraP2 26.3.1", "known_error": "In our tests on 28 metals, its plasma frequencies missed the measured ones by 13% in the median and were mostly too high, most of all in the magnets Fe and FeSn, at 1.7 and 2.6 times the measured."}, "notes": ["BoltzTraP2 interpolated the bands from 757 irreducible k-points. The sums over the Fermi surface are at 300 K, without spin–orbit coupling. The plasma frequency is Drude's, unscreened. All electrons are taken to have one mean free path λ, which isn't calculated. Correlations that make electrons heavier are left out.", "These are the figures of the magnetic order that is given, and can change much with that order.", "The remaining notes are on the crystal's structure and ground state.", "The magnetic orders were compared without spin–orbit coupling, which is strong on Ir, and can change which is lowest."], "caution": "The crystal's structure or ground state is in some doubt; see the notes after the results.", "values": {"plasma_frequency_eV": 2.34, "rms_fermi_velocity_1e5_m_per_s": 2.65, "resistivity_times_mean_free_path_1e-16_ohm_m2": 28.6, "lowest_plasma_frequency_eV": 1.69, "highest_plasma_frequency_eV": 2.68, "resistivity_times_mean_free_path_along_best_axis_1e-16_ohm_m2": 20.7, "resistivity_times_mean_free_path_along_worst_axis_1e-16_ohm_m2": 60.9, "spin_polarisation_of_current_percent": 31}, "structure": {"cell": {"a": 11.124, "b": 4.401, "c": 8.524, "beta": 103.59}, "sites": [["Sr", "2a", 0, 0, 0], ["Sr", "4i", 0.3726, 0, 0.6247], ["Ir", "4i", 0.0813, 0, 0.6289], ["Ir", "4i", 0.2399, 0, 0.9222], ["Zn", "4i", 0.3327, 0, 0.2313]], "relaxed_in": "r²SCAN", "starting_structure": "a calculated one from the Open Quantum Materials Database"}, "ground_state": {"method": "r²SCAN", "program": "dft", "energy_above_hull_meV_per_atom": 1, "magnetic_order": "ferromagnetic", "kind_of_order_is_decided_in_this_method": false}, "notes_on_the_results": {"notes": ["The plasma frequency is 2.68 eV at 14° from [101], 2.53 along b and 1.69 at 2° from [10−1], with a root mean square of 2.34.", "The resistivity times λ is 20.7 × 10⁻¹⁶ Ω m² at 19° from [101], 25.0 along b and 60.9 at 4° from [10−1], with a harmonic mean of 28.6.", "The mean plasma frequency is 1.89 eV for the majority spin and 1.38 eV for the minority spin, which add in squares. In these sums the two spins have 0.19 and 0.48 states per eV and atom, with root-mean-square velocities of 3.99 and 1.84 × 10⁵ m/s. With one relaxation time, the current's spin polarisation is 31%, in favour of the majority spin.", "The remaining notes are on the crystal's structure and ground state.", "The magnetic order is undecided, since the lowest states are too close to rank with confidence. DFT often gives a metal weak moments that the real one lacks, so this one's may not be real."]}, "run_times": {"this_property": ["r²SCAN single point with band energies, 5 runs (9 atoms, 480 k-points, spin-polarised): from 35 s to 59 s (both of those: bands at 320 k-points) on 16 vCPUs (AMD EPYC), summing to 3.8 min.", "BoltzTraP2, band interpolation and Boltzmann transport, 3 runs (9 atoms, 9 bands): from 5 s (121 irreducible k-points) to 7 s (319 irreducible k-points) on 4 vCPUs (Intel Xeon), summing to 18 s.", "Together these used 61 vCPU-minutes."]}}